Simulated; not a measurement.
{"formula": "MgVP2O7", "space_group": "C2", "property": "electric field gradients and quadrupole couplings", "method": {"name": "r²SCAN+U (U = 1 eV on V)", "program": "dft", "known_error": "In our tests on 74 crystals, none a known magnet or with a U, 83 quadrupole couplings lay typically 10% from the measured ones, but small ones can be far off, and in four salts with nearly degenerate d orbitals Fe's Mössbauer splittings were mostly 1.6 to 3 times too large."}, "notes": ["The gradients are for atoms at rest. Vzz is the tensor's principal value of largest size. A coupling is the size of eQVzz/h, for the isotope's tabulated quadrupole moment Q (Stone, IAEA, INDC(NDS)-0833, 2021). A site's number counts its element's sites in the structure's order.", "The gradients are those of the magnetic state, whose order, uneven filling of the orbitals or slight distortion can give a site a gradient or an asymmetry that the structure's symmetry forbids. Where it makes a site's atoms differ, the largest is given. An NQR line leaves out the hyperfine field of that order, which would split it.", "The remaining notes are on the crystal's structure and ground state.", "In our tests on oxides, the gap in r²SCAN with a U missed measured ones by 0.5 eV on average, and was about as often too wide as too narrow.", "r²SCAN+U can choose the wrong magnetic order, or give one to a crystal that really has none."], "caution": "The crystal's structure or ground state is in some doubt; see the notes after the results.", "values": {"sites": {"Mg": {"Vzz_1e21_V_per_m2": 1.07, "asymmetry": 0.37, "isotope": "25Mg", "quadrupole_coupling_size_MHz": 5.12, "highest_NQR_line_MHz": 1.5}, "V": {"Vzz_1e21_V_per_m2": 3.27, "asymmetry": 0.15, "Vzz_axis": "at 79° to its shortest bond (to O)", "isotope": "51V", "quadrupole_coupling_size_MHz": 4.11, "highest_NQR_line_MHz": 0.879}, "P": {"Vzz_1e21_V_per_m2": 6.66, "asymmetry": 0.05}, "O1": {"Vzz_1e21_V_per_m2": 15.5, "asymmetry": 0.08, "isotope": "17O", "quadrupole_coupling_size_MHz": 9.57, "highest_NQR_line_MHz": 2.87}, "O2": {"Vzz_1e21_V_per_m2": 9.62, "asymmetry": 0.44, "isotope": "17O", "quadrupole_coupling_size_MHz": 5.95, "highest_NQR_line_MHz": 1.72}, "O3": {"Vzz_1e21_V_per_m2": 9.15, "asymmetry": 0.54, "isotope": "17O", "quadrupole_coupling_size_MHz": 5.67, "highest_NQR_line_MHz": 1.62}, "O4": {"Vzz_1e21_V_per_m2": 9.16, "asymmetry": 0.52, "isotope": "17O", "quadrupole_coupling_size_MHz": 5.67, "highest_NQR_line_MHz": 1.62}}}, "structure": {"cell": {"a": 6.501, "b": 8.413, "c": 4.5, "beta": 102.06}, "sites": [["Mg", "2a", 0, 0, 0], ["V", "2a", 0, 0.3747, 0], ["P", "4c", 0.2202, 0.6866, 0.4085], ["O", "2b", 0, 0.6782, 0.5], ["O", "4c", 0.1249, 0.1854, 0.2869], ["O", "4c", 0.223, 0.8391, 0.2255], ["O", "4c", 0.2371, 0.5378, 0.2231]], "relaxed_in": "r²SCAN+U (U = 1 eV on V)", "starting_structure": "a calculated one from the Open Quantum Materials Database"}, "ground_state": {"method": "r²SCAN+U", "program": "dft", "energy_above_hull_meV_per_atom": 19, "magnetic_order": "antiferromagnetic"}, "notes_on_the_results": {"notes": ["By Löwdin's projections, V's d orbitals hold 3.51 electrons, and dxy + dx²−y² − (dxz + dyz)/2 − dz² is +0.02, with z along the axis of Vzz. These counts move charge from anions to cations, so they compare only between sites with like neighbours, and to about 0.03 electron. A positive imbalance makes Vzz more positive, but uneven p orbitals, which aren't counted, often outweigh it.", "The remaining notes are on the crystal's structure and ground state.", "Another structure of this formula, one from the Materials Project in space group P2_1/c, lies 10 meV per atom below the crystal."]}, "run_times": {"this_property": ["r²SCAN+U single point with electric field gradients (22 atoms, 180 k-points, spin-polarised): 28 s on 16 vCPUs (AMD EPYC).", "r²SCAN+U single point (22 atoms, 180 k-points, spin-polarised): 31 s on 16 vCPUs (AMD EPYC).", "Together these used 16 vCPU-minutes."]}}